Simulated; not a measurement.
{"formula": "Ta4AlC3", "space_group": "P6_3/mmc", "property": "the elastic constants, and the bulk, shear and Young's moduli, in a hybrid", "method": {"name": "small strains in a hybrid, starting from the crystal as relaxed in B3LYP", "program": "dft", "run_in": "B3LYP", "as_run": ["The DFT code strained the relaxed crystal in B3LYP. Its stresses are corrected for a coarse k-mesh by runs of r²SCAN. r²SCAN has next to no gap there, so that correction is rough. With unscreened exchange a metal's shear constants may be further off."], "in_general": "The crystal is strained slightly along each independent direction, in the hybrid that relaxed it and its own magnetic order. Each cell's atoms are relaxed on a coarse k-mesh, and r²SCAN's change of stress on a fine one corrects for that, except in a magnetic or correlated insulator, or where a strain nearly closes r²SCAN's gap. The moduli are Hill's means at 0 K. The DFT code relaxes the crystal and each strained cell's atoms, and gives the stresses. Our own scripts combine them and fit the constants.", "caveats": ["Two forms have this group. This is β, with some Ta in trigonal prisms of C, and α is calculated apart."]}, "caution": "Some of these results are doubtful; see the notes after them.", "structure": {"cell": {"a": 3.111, "c": 24.723}, "sites": [["Ta", "4f", "1/3", "2/3", 0.0548], ["Ta", "4f", "1/3", "2/3", 0.6599], ["Al", "2c", "1/3", "2/3", 0.25], ["C", "2a", 0, 0, 0], ["C", "4e", 0, 0, 0.1106]], "relaxed_in": "B3LYP", "starting_structure": "a calculated one from the Materials Project"}, "values": {"bulk_modulus_in_GPa": 240, "shear_modulus_in_GPa": 145, "Young's_modulus_in_GPa": 363}, "notes_on_the_results": {"notes": ["The DFT code strained the relaxed crystal in B3LYP. Its stresses are corrected for a coarse k-mesh by runs of r²SCAN. r²SCAN has next to no gap there, so that correction is rough. With unscreened exchange a metal's shear constants may be further off.", "Elastic constants in GPa (atoms relaxed under strains of about 2%, x along a and y in the plane of a and b): C₁₁ = 464, C₁₂ = 141, C₁₃ = 129, C₃₃ = 434, C₄₄ = 125.", "A polycrystal, by Hill's mean: bulk modulus 240 GPa, shear modulus 145 GPa, Young's modulus 363 GPa, Poisson's ratio 0.25.", "With 162 k-points on the coarse mesh in place of 64, the bulk and shear moduli are 240 and 143 GPa, and single strains' stiffnesses move by up to 3%.", "Held at the hybrid's lattice and not its own, and with its atoms relaxed, r²SCAN gives a bulk modulus of 232 GPa and a shear modulus of 149 GPa."], "on_the_method": {"caveats": ["With 162 k-points on the coarse mesh in place of 64, the bulk and shear moduli are 240 and 143 GPa, and single strains' stiffnesses move by up to 3%."]}}, "run_times": {"this_calculation": ["r²SCAN relaxation in a fixed cell for the elastic constants, 5 runs (16 atoms, 1,083 k-points): from 47 s to 3.5 min (both of those: 6 steps) on 16 vCPUs (Intel Xeon), summing to 8.3 min.", "B3LYP relaxation in a fixed cell for the elastic constants, 4 runs (16 atoms, 64 k-points): from 54 s (4 steps) to 9.2 min (5 steps) on 16 vCPUs, summing to 18 min.", "r²SCAN single point for the elastic constants, 8 runs (16 atoms): from 8 s (64 k-points) to 23 s (162 k-points) on 4 vCPUs (Intel Xeon), summing to 1.9 min.", "r²SCAN single point for the elastic constants, 4 runs (16 atoms, 1,083 k-points): 4 to 17 s each on 16 vCPUs (AMD EPYC), summing to 41 s.", "B3LYP single point for the elastic constants, 4 runs (16 atoms, 162 k-points): 70 s to 3.3 min each on 16 vCPUs, summing to 9.1 min.", "Together these used 9.8 vCPU-hours."]}}